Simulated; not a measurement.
{"formula": "Ba2PuO5(OH)", "space_group": "P1", "property": "electric field gradients and quadrupole couplings", "method": {"name": "r²SCAN+U (U = 1 eV on Pu)", "program": "dft", "known_error": "In our tests on 74 crystals, none a known magnet or with a U, 83 quadrupole couplings lay typically 10% from the measured ones, but small ones can be far off, and in four salts with nearly degenerate d orbitals Fe's Mössbauer splittings were mostly 1.6 to 3 times too large."}, "notes": ["The gradients are for atoms at rest. Vzz is the tensor's principal value of largest size. A coupling is the size of eQVzz/h, for the isotope's tabulated quadrupole moment Q (Stone, IAEA, INDC(NDS)-0833, 2021). A site's number counts its element's sites in the structure's order.", "Spin–orbit coupling is left out, which can move the gradients at and beside Pu. In our tests it moved some heavy elements' by next to nothing, and Bi's in Bi₂Se₃ by over half.", "The gradients are those of the magnetic state, whose order, uneven filling of the orbitals or slight distortion can give a site a gradient or an asymmetry that the structure's symmetry forbids. Where it makes a site's atoms differ, the largest is given. An NQR line leaves out the hyperfine field of that order, which would split it.", "Our tests had no ²H. Where water or a CH₃, NH₃ or NH₄ group turns, a measured coupling is an average, and can be far smaller.", "The remaining notes are on the crystal's structure and ground state.", "With spin–orbit coupling a gap in r²SCAN+U is usually too narrow, so it needn't be nearer the real one than the gap without.", "r²SCAN+U can choose the wrong magnetic order, or give one to a crystal that really has none."], "caution": "The crystal's structure or ground state is in some doubt; see the notes after the results.", "values": {"sites": {"Ba1": {"Vzz_1e21_V_per_m2": -8.26, "asymmetry": 0.64, "isotope": "137Ba", "quadrupole_coupling_size_MHz": 47.1, "highest_NQR_line_MHz": 25.1}, "Ba2": {"Vzz_1e21_V_per_m2": 8.86, "asymmetry": 0.66, "isotope": "137Ba", "quadrupole_coupling_size_MHz": 50.5, "highest_NQR_line_MHz": 27.1}, "Pu": {"Vzz_1e21_V_per_m2": null}, "O1": {"Vzz_1e21_V_per_m2": 11.5, "asymmetry": 0.2, "Vzz_axis": "towards a neighbouring H", "isotope": "17O", "quadrupole_coupling_size_MHz": 7.11, "highest_NQR_line_MHz": 2.12}, "O2": {"Vzz_1e21_V_per_m2": 2.77, "asymmetry": 0.57, "Vzz_axis": "towards a neighbouring Pu", "isotope": "17O", "quadrupole_coupling_size_MHz": 1.71, "highest_NQR_line_MHz": 0.487}, "O3": {"Vzz_1e21_V_per_m2": 5.2, "asymmetry": 0.42, "Vzz_axis": "towards a neighbouring Pu", "isotope": "17O", "quadrupole_coupling_size_MHz": 3.22, "highest_NQR_line_MHz": 0.936}, "O4": {"Vzz_1e21_V_per_m2": 4.8, "asymmetry": 0.44, "Vzz_axis": "towards a neighbouring Pu", "isotope": "17O", "quadrupole_coupling_size_MHz": 2.97, "highest_NQR_line_MHz": 0.861}, "O5": {"Vzz_1e21_V_per_m2": 4.6, "asymmetry": 0.47, "Vzz_axis": "towards a neighbouring Pu", "isotope": "17O", "quadrupole_coupling_size_MHz": 2.84, "highest_NQR_line_MHz": 0.821}, "O6": {"Vzz_1e21_V_per_m2": 4.77, "asymmetry": 0.52, "Vzz_axis": "towards a neighbouring Pu", "isotope": "17O", "quadrupole_coupling_size_MHz": 2.95, "highest_NQR_line_MHz": 0.845}, "H": {"Vzz_1e21_V_per_m2": 4.06, "asymmetry": 0.0, "isotope": "2H", "quadrupole_coupling_size_MHz": 0.281, "highest_NQR_line_MHz": 0.211}}}, "structure": {"cell": {"a": 5.687, "b": 5.943, "c": 6.334, "alpha": 92.02, "beta": 118.32, "gamma": 116.18}, "sites": [["Ba", "1a", 0, 0, 0], ["Ba", "1a", -0.0018, 0.5396, 0.4774], ["Pu", "1a", 0.4978, 0.2681, 0.7342], ["O", "1a", 0.0127, 0.5301, 0.0656], ["O", "1a", 0.0517, 0.0431, 0.4336], ["O", "1a", 0.389, 0.4239, 0.9203], ["O", "1a", 0.4324, 0.9849, 0.8879], ["O", "1a", 0.5706, 0.5535, 0.5867], ["O", "1a", 0.6288, 0.1273, 0.5682], ["H", "1a", 0.1906, 0.5666, 0.0557]], "relaxed_in": "r²SCAN+U (U = 1 eV on Pu)", "starting_structure": "a calculated one from the Alexandria database"}, "ground_state": {"method": "r²SCAN+U", "program": "dft", "energy_above_hull_meV_per_atom": 50, "magnetic_order": "antiferromagnetic", "kind_of_order_is_decided_in_this_method": false}, "notes_on_the_results": {"notes": ["In 10²¹ V/m², Vzz comes out as −47.2 (asymmetry 0.53) at Pu. That isn't given as a value, since the f shell may be partly filled, and this calculation can't be relied on for which of its orbitals are filled.", "By Löwdin's projections, O1's p orbital along the axis of Vzz holds 1.47 electrons, and the two across it 1.75 each on average; O3's p orbital along the axis of Vzz holds 1.47 electrons, and the two across it 1.61 each on average; O4's p orbital along the axis of Vzz holds 1.47 electrons, and the two across it 1.61 each on average. These counts move charge from anions to cations, so they compare only between sites with like neighbours, and to about 0.03 electron. In our tests such counts followed large changes of a gradient, but not always those of about 10%.", "The remaining notes are on the crystal's structure and ground state.", "The ground state's moments on plutonium are the spins alone, without the orbital moments that spin–orbit coupling brings. The real moments on plutonium, and their order, may be quite different, or they may vanish.", "The magnetic order is undecided, since the lowest states are too close to rank with confidence.", "The gap depends on the order: in r²SCAN+U and on the same k-points, another state, with a net moment of 1.0 μB per formula unit, has a gap that is 0.09 eV narrower.", "The electrons with a U may settle in several states, and this is the lowest that a search found in this cell."]}, "run_times": {"this_property": ["r²SCAN+U single point with electric field gradients (20 atoms, 126 k-points, spin-polarised): 2.6 min on 16 vCPUs (Intel Xeon).", "r²SCAN+U single point (20 atoms, 126 k-points, spin-polarised): 77 s on 16 vCPUs (AMD EPYC).", "Together these used 62 vCPU-minutes."]}}